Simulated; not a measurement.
{"step": "Al(CH3CH(CH2)CH3)3Cl* + Rh(PF3)2* → Al(CH3CH(CH2)CH3)2Cl* + Rh(CH3CH(CH2)CH3)(PF3)2*", "abbreviations": {"CH3CH(CH2)CH3": "isobutyl, C4H9"}, "face": "RhAl(110)", "about": "Part of a network of reactions for the thermal atomic layer deposition of RhAl on itself. The slab was cut from the crystal at rev-vdW-DF2's lattice (a = 2.990 Å), and is 6.4 Å thick, with its lowest 50% of atoms held and Al and Rh outermost. In rev-vdW-DF2 it had the lowest surface energy of 8 endings of 5 low-index faces that aren't polar, each in its smallest cell, at chemical potentials midway between those of the film's equilibria with its two neighbouring solids. In rev-vdW-DF2's tests of this slab with Cl, CO and an adatom, a finer k-mesh than the energies' moved an energy of adsorption by up to 0.04 eV (2.3%), a wider cell (where the site was the same) by 0.009 eV (0.5%), and more held layers by 0.06 eV (3.7%), where the percentages are of those energies' mean size.", "method": "Plane-wave PAW DFT in our DFT code. rev-vdW-DF2 made the structures and vibrations, from starts that learned potentials proposed, and r²SCAN+rVV10, optB88-vdW and RPBE are single points on those structures. optB88-vdW is close kin to rev-vdW-DF2, so their agreement shows little, and RPBE has no dispersion, so it binds large fragments too weakly. A star marks what is adsorbed. Each fragment is alone in its cell on a clean face, where a film that grows is crowded and rough. Energies are electronic, with no zero-point energy unless they say so. The slab is Al56Rh56, with its lowest 56 atoms held, in a cell of 1.77 nm² by 27.5 Å, with a dipole correction. Its k-mesh is 2×2 shifted for structures and 2×2 shifted for energies, which are extrapolated from a Gaussian smearing of 0.2 eV. Each energy had a search for lower electronic states. rev-vdW-DF2's also tested for a magnet, and the other methods have spin only where it found one. Wavenumbers are with the slab held still, so by the reduced mass the stretch of a bond to one of its atoms is too low, by up to about half where that atom is much the lighter. Reactants and products are each at their lowest found, and apart, from runs that aren't among those timed here. Atoms count as bonded within 1.22 times the sum of their covalent radii plus 0.1 Å, and hollows of different stacking aren't told apart.", "search": "The learned potential PET-MAD began 18 scans and 40 guesses with the bonds half made, and refined the lowest, which it also tried at 24 other places. Another learned potential climbed from 32 copies of the lowest tops. DFT tried 4 of the lowest paths, and a lower one may exist. Moves between sites and conformers are taken to be faster than the step. One calculator jumped between all these structures, which is the likely cause of any warning on its trajectory's energy.", "known_errors": ["Against 15 barriers of small molecules on Ru, Rh, Ir and NiAl, derived from measurements (three are those of functionals that match molecular beams, one of them RPBE), the mean absolute error was 0.41 eV (46% of the mean size) in rev-vdW-DF2, 0.50 (55%) in r²SCAN+rVV10, 0.35 (39%) in optB88-vdW and 0.16 (18%) in RPBE. On average rev-vdW-DF2 put the 7 from the gas 0.56 eV (77%) too low, the 5 splittings on the surface 0.29 eV (31%) too low and the 3 recombinations 0.28 eV (22%) too high. In rev-vdW-DF2, 29 differences between them of over 0.2 eV (0.87 on average) were 58% off, and 86% had the right sign. So rev-vdW-DF2 missed our pass mark (0.2 eV and 25%, with differences under 50% off and 85% right in sign). RPBE met it. Trends between faces are barely tested. No measured case had a halogen, a precursor or a large ligand, or was on Mo or a silicide.", "In all 26 whole reactions that were checked against tabulated enthalpies (of metal halides, carbonyls and RuO₄), all four methods put the way from the gaseous precursor to the film too far uphill, by a mean 1.6 to 1.9 eV a molecule (47% to 57% of the mean size). Their spread doesn't show this error, and how it's shared among the steps is unknown.", "A random 162 steps were searched again on PET-MAD alone, about three times as hard and from another seed. In rev-vdW-DF2 its top was over 0.1 eV lower (about 14% of a typical barrier) in 24, and that much higher in 11. Only 10 of the lower ones were converged saddles that lead to the products, and those were at most 0.5 eV lower.", "As a test of the program alone, VASP made r²SCAN+rVV10 single points on the same structures for 1099 steps of smaller fragments without spin. Its barriers differed from our DFT code's by a mean 0.004 eV (0.6% of their mean size), and by at most 0.03."], "outcome": "The top is a saddle that was converged on DFT's forces, with a negative curvature along its mode. DFT relaxations from its two sides gave the structures before and after it. Those could stop at 0.05 eV/Å, so either may be a shelf and no true minimum.", "top_above_the_reactants_eV": {"rev-vdW-DF2": 1.07, "r²SCAN+rVV10": 1.18, "optB88-vdW": 1.03, "RPBE": 1.45, "range": "0.42 eV, 36% of their mean size (0.15 eV without RPBE)"}, "rates": {"about": "By transition-state theory, at kT/h over the highest in free energy of the top and the two sides, with no tunnelling, diffusion or count of equivalent paths. Where two fragments meet, a constant is per site, and is to be multiplied by both coverages. The adsorbate's atoms vibrate harmonically on a rigid slab, with imaginary modes and those under 50 cm⁻¹ raised to that, which understates the entropy of what is loosely bound.", "°C": [200, 300, 400], "forward": {"rev-vdW-DF2_zero_point_change_to_the_top_eV": 0.04, "rev-vdW-DF2_prefactor_over_the_top_at_300_°C_per_s": "2.7e+12", "log10_rate_constant_per_s": {"rev-vdW-DF2": [0.6, 2.7, 4.2], "r²SCAN+rVV10": [-0.6, 1.7, 3.4], "optB88-vdW": [1.0, 3.0, 4.5], "RPBE": [-3.5, -0.7, 1.3], "range": [4.5, 3.7, 3.2], "range_without_RPBE": [1.6, 1.3, 1.1]}}, "backward": {"rev-vdW-DF2_zero_point_change_to_the_top_eV": 0.05, "rev-vdW-DF2_prefactor_over_the_top_at_300_°C_per_s": "3.8e+12", "log10_rate_constant_per_s": {"rev-vdW-DF2": [-5.3, -2.2, 0.0], "r²SCAN+rVV10": [-6.7, -3.4, -1.0], "optB88-vdW": [-3.8, -1.0, 1.1], "RPBE": [-3.8, -0.9, 1.1], "range": [2.9, 2.5, 2.1], "range_without_RPBE": [2.9, 2.4, 2.1]}}}, "in_rev-vdW-DF2": {"apart": {"Al(CH3CH(CH2)CH3)3Cl*": "H to 1 Rh (×2); Cl to 1 Al", "Rh(PF3)2*": "Rh to 2 Al and 2 Rh", "Al(CH3CH(CH2)CH3)2Cl*": "Al to 1 Al and 1 Rh; Cl to 1 Al and 1 Rh", "Rh(CH3CH(CH2)CH3)(PF3)2*": "Rh to 2 Al and 2 Rh; P to 1 Rh"}, "along_the_path": {"before": {"eV_against_the_top_on_the_structures_mesh": -1.05, "parting_Al1–C2_Å": 2.0, "forming_C2–Rh42_Å": 4.36, "bonded": "H to 1 Rh; Cl to 1 Al and 1 Rh; Rh to 2 Al and 2 Rh"}, "top": {"eV_against_the_top_on_the_structures_mesh": 0.0, "parting_Al1–C2_Å": 2.47, "forming_C2–Rh42_Å": 2.47, "bonded": "Cl to 1 Rh; Rh to 2 Al and 2 Rh"}, "after": {"eV_against_the_top_on_the_structures_mesh": -0.37, "parting_Al1–C2_Å": 4.71, "forming_C2–Rh42_Å": 2.23, "bonded": "Rh to 2 Al and 2 Rh; P to 1 Rh"}}, "at_the_top": {"bonds_to_the_slab_Å": {"Cl41–Rh(s)": [2.67], "Rh42–Al(s)": [2.45, 2.51], "Rh42–Rh(s)": [2.94, 3.0]}, "own_bonds_Å": {"Al1–C2": 2.47, "C2–C5": 1.53, "C5–C7": 1.54, "C5–C11": 1.52, "Al1–C15": 2.03, "C15–H17": 1.14, "C15–C18": 1.54, "C18–C20": 1.53, "C18–C24": 1.53, "Al1–C28": 1.98, "C28–C31": 1.54, "C31–C33": 1.53, "C31–C37": 1.53, "Al1–Cl41": 2.26, "C2–Rh42": 2.47, "Rh42–P44": 2.2, "F43–P44": 1.59, "P44–F45": 1.59, "P44–F46": 1.59, "Rh42–P48": 2.19, "F47–P48": 1.6, "P48–F49": 1.6, "P48–F50": 1.6}, "bader_charge_e": -1.25, "bader_charges_e": {"Al1": 2.2, "C2": -0.41, "C5": 0.07, "C7": 0.01, "C11": 0.01, "C15": -0.65, "C18": 0.08, "C20": 0.02, "C24": 0.02, "C28": -0.67, "C31": 0.1, "C33": 0.03, "C37": 0.03, "Cl41": -0.74, "Rh42": -0.76, "F43": -0.81, "P44": 2.36, "F45": -0.79, "F46": -0.82, "F47": -0.8, "P48": 2.32, "F49": -0.82, "F50": -0.82}, "work_function_eV": {"clean": 5.02, "with_it": 4.83}, "d_band_centre_of_the_bonded_atoms_when_clean_eV": -1.62, "largest_move_of_a_slab_atom_Å": 0.12, "wavenumbers_cm-1": "205i 25 29 31 37 45 50 53 57 57 67 71 74 80 83 90 93 97 103 103 106 123 125 147 155 157 162 182 184 184 188 196 208 223 225 242 250 254 260 268 276 313 327 328 344 345 353 362 363 366 382 398 418 431 445 478 489 497 523 591 596 637 745 749 756 765 767 777 785 788 793 796 802 876 884 895 896 930 935 937 943 945 951 955 1004 1014 1021 1083 1119 1120 1150 1159 1164 1172 1176 1195 1218 1252 1286 1302 1303 1320 1324 1336 1340 1347 1352 1364 1367 1369 1388 1425 1428 1431 1432 1437 1442 1445 1449 1450 1452 1454 1459 2488 2494 2813 2871 2889 2894 2898 2918 2926 2929 2933 2935 2935 2939 2980 2987 2994 2996 2998 2999 3000 3004 3009 3014 3015 3016 3047", "structure_Å": "Al1 0.00 0.00 3.67; C2 -0.49 -2.31 2.96; H3 -1.04 -2.16 3.90; H4 -0.52 -1.50 2.21; C5 0.79 -3.14 3.02; H6 1.20 -3.15 1.96; C7 1.89 -2.54 3.90; H8 2.18 -1.52 3.60; H9 2.81 -3.15 3.85; H10 1.57 -2.51 4.96; C11 0.59 -4.59 3.43; H12 1.56 -5.12 3.46; H13 0.13 -4.66 4.43; H14 -0.06 -5.12 2.72; C15 1.55 0.92 2.75; H16 2.24 0.17 2.32; H17 1.02 1.41 1.87; C18 2.39 2.00 3.46; H19 3.12 2.39 2.71; C20 1.54 3.20 3.89; H21 0.97 3.61 3.04; H22 2.17 4.00 4.30; H23 0.81 2.91 4.67; C24 3.21 1.42 4.61; H25 3.84 0.59 4.27; H26 2.56 1.05 5.42; H27 3.87 2.19 5.04; C28 -0.15 0.15 5.64; H29 0.03 1.23 5.78; H30 0.77 -0.34 6.02; C31 -1.34 -0.27 6.52; H32 -1.13 0.10 7.54; C33 -2.64 0.40 6.06; H34 -2.54 1.49 6.03; H35 -2.93 0.06 5.05; H36 -3.47 0.15 6.74; C37 -1.50 -1.79 6.63; H38 -2.26 -2.05 7.38; H39 -0.55 -2.27 6.92; H40 -1.83 -2.24 5.68; Cl41 -1.72 0.80 2.45; Rh42 -2.51 -3.30 1.92; F43 -4.25 -5.60 3.39; P44 -2.77 -5.07 3.20; F45 -2.43 -4.94 4.74; F46 -2.10 -6.50 3.00; F47 -4.10 -2.33 4.47; P48 -4.13 -2.18 2.88; F49 -5.62 -2.71 2.72; F50 -4.49 -0.62 2.92; Rh(s) -1.23 0.17 -0.10; Al(s) -1.20 -2.43 -0.03; Al(s) -3.72 -4.23 0.00; Rh(s) -1.21 -5.04 -0.15; Rh(s) -3.71 -1.56 -0.12"}}, "notes": ["Whatever has over nine atoms other than H is in a wider cell than the rest. Each energy is taken against its own cell's clean slab."], "run_times": ["a search for a fragment's poses with the learned potential PET-MAD (153 atoms): 748 s on 16 vCPUs (AMD EPYC).", "a search for a step's saddles with the learned potential PET-MAD (162 atoms): 2,889 s on 16 vCPUs (AMD EPYC).", "rev-vdW-DF2 search for a saddle and its ends in our DFT code, with the learned potential PET-MAD choosing the steps, 2 runs (162 atoms): 2,719 to 4,666 s each on 16 vCPUs (AMD EPYC, Intel Xeon).", "rev-vdW-DF2 relaxation of a slab in our DFT code (112 atoms): 67 s on 16 vCPUs (AMD EPYC).", "rev-vdW-DF2 single point on a slab in our DFT code, with a search for lower electronic states, 3 runs (112 to 162 atoms): 45 to 402 s each on 16 vCPUs (AMD EPYC).", "r²SCAN+rVV10 single point on a slab in our DFT code, with a search for lower electronic states, 2 runs (112 to 162 atoms): 139 to 248 s each on 16 vCPUs (AMD EPYC).", "optB88-vdW single point on a slab in our DFT code, with a search for lower electronic states, 2 runs (112 to 162 atoms): 38 to 77 s each on 16 vCPUs (AMD EPYC, Intel Xeon).", "RPBE single point on a slab in our DFT code, with a search for lower electronic states, 2 runs (112 to 162 atoms): 48 to 71 s each on 16 vCPUs (AMD EPYC).", "searches for saddles and their ends with a learned potential, and not DFT (162 atoms): 39 s on one shared H100.", "rev-vdW-DF2 force constants of an adsorbate by finite differences in our DFT code, 9 runs (162 atoms): 1,055 to 2,582 s each on 16 vCPUs (AMD EPYC, Intel Xeon)."]}